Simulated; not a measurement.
{"formula": "Ag4ZrF10", "space_group": "I4/m", "property": "phonon spectrum", "method": {"name": "harmonic phonons by finite displacements in r²SCAN", "program": "Our DFT code for the forces and phonopy 4.13 for the interpolation, with our own scripts for the force constants and sums", "known_error": "In our tests of r²SCAN, 11 of 136 crystals with a measured structure had an imaginary mode, and in 7 crystals whose lowest mode was at 20i to 73i cm⁻¹, VASP's lay within 9 cm⁻¹ of it."}, "notes": ["The force constants are from frozen waves at 4 distinct wavevectors, on a superlattice that is at least 10 Å across.", "The electrons are smeared by 0.15 eV, which weakens any anomaly that comes from the Fermi surface.", "The zone's boundary is listed only where a wave doubles the cell.", "The k-points can move a metal's low modes far: in our tests a denser mesh raised one by half in one metal, and made a large imaginary one real in another.", "The spectrum is that of this magnetic state, and weak moments that the real metal lacks could hide an instability.", "The dispersion's lines are in the reciprocal axes of the conventional cell, and run from Γ up to the wave that doubles the primitive cell. A point with * is interpolated, which is least sure for the lowest branches, and can make a real mode imaginary.", "A negative frequency is an imaginary one.", "Wavevectors q are in the reciprocal axes of the conventional cell. After ≡ comes the shortest equivalent one.", "The remaining notes are on the crystal's structure and ground state.", "Without a U, r²SCAN can turn an insulating oxide or halide with moments into a metal.", "r²SCAN can give a metal moments that are too large, or that the real one lacks, and can choose the wrong order."], "caution": "Some of these results are doubtful; see the notes after them.", "structure": {"cell": {"a": 8.623, "c": 5.409}, "sites": [["Ag", "8h", 0.1966, 0.4113, 0], ["Zr", "2a", 0, 0, 0], ["F", "4d", 0, 0.5, 0.25], ["F", "16i", 0.1148, 0.1657, 0.2286]], "relaxed_in": "r²SCAN", "starting_structure": "a calculated one from the Alexandria database"}, "values": {"has_imaginary_modes": true, "most_imaginary_frequency_cm-1": -129, "most_imaginary_at": "q = (1/2, 0, 1/2)", "highest_frequency_cm-1": 517, "optical_frequencies_at_gamma_cm-1": [-103, -74, 53, 53, 60, 60, 69, 80, 98, 102, 102, 106, 106, 126, 128, 131, 150, 153, 153, 170, 170, 186, 213, 245, 245, 247, 251, 257, 265, 265, 332, 332, 335, 346, 350, 358, 363, 363, 374, 374, 384, 517], "frequencies_at_zone_boundary_cm-1": {"q = (1/2, 0, 1/2)": [-129, -70, -30, 34, 66, 67, 80, 81, 81, 86, 89, 98, 101, 105, 119, 120, 129, 135, 153, 158, 171, 173, 181, 189, 194, 225, 226, 238, 254, 260, 273, 282, 286, 318, 322, 334, 336, 340, 347, 360, 360, 368, 378, 380, 506], "q = (0, 0, 1) ≡ (1, 0, 0)": [-121, -59, 27, 27, 36, 36, 57, 64, 71, 76, 86, 86, 88, 88, 105, 105, 110, 141, 141, 153, 155, 167, 170, 178, 178, 205, 236, 252, 252, 254, 272, 286, 286, 333, 333, 334, 347, 347, 353, 356, 366, 381, 381, 384, 507], "q = (1/2, 1/2, 0)": [-100, -83, -47, -31, 40, 43, 47, 71, 78, 79, 83, 84, 95, 96, 99, 112, 116, 144, 144, 151, 151, 154, 166, 201, 213, 214, 230, 234, 237, 246, 252, 275, 286, 330, 335, 339, 344, 349, 358, 361, 372, 372, 375, 384, 512]}, "dispersion_cm-1": {"(ζ, 0, 0)": {"ζ = 0": [-103, -74, 0, 0, 0, 53, 53, 60, 60, 69, 80, 98, 102, 102, 106, 106, 126, 128, 131, 150, 153, 153, 170, 170, 186, 213, 245, 245, 247, 251, 257, 265, 265, 332, 332, 335, 346, 350, 358, 363, 363, 374, 374, 384, 517], "ζ = 1/2*": [-104, -86, -13, 30, 33, 41, 54, 69, 71, 78, 78, 88, 89, 97, 97, 110, 116, 139, 145, 146, 155, 158, 175, 188, 195, 205, 228, 237, 249, 254, 257, 280, 282, 332, 333, 334, 346, 352, 354, 363, 365, 374, 380, 382, 512], "ζ = 1": [-121, -59, 27, 27, 36, 36, 57, 64, 71, 76, 86, 86, 88, 88, 105, 105, 110, 141, 141, 153, 155, 167, 170, 178, 178, 205, 236, 252, 252, 254, 272, 286, 286, 333, 333, 334, 347, 347, 353, 356, 366, 381, 381, 384, 507]}, "(ζ, ζ, 0)": {"ζ = 0": [-103, -74, 0, 0, 0, 53, 53, 60, 60, 69, 80, 98, 102, 102, 106, 106, 126, 128, 131, 150, 153, 153, 170, 170, 186, 213, 245, 245, 247, 251, 257, 265, 265, 332, 332, 335, 346, 350, 358, 363, 363, 374, 374, 384, 517], "ζ = 1/4*": [-94, -89, -17, 14, 39, 46, 51, 64, 64, 77, 79, 91, 94, 97, 100, 105, 128, 134, 136, 147, 155, 164, 169, 177, 200, 213, 238, 241, 243, 247, 253, 272, 279, 331, 335, 336, 345, 350, 355, 362, 370, 373, 374, 383, 515], "ζ = 1/2": [-100, -83, -47, -31, 40, 43, 47, 71, 78, 79, 83, 84, 95, 96, 99, 112, 116, 144, 144, 151, 151, 154, 166, 201, 213, 214, 230, 234, 237, 246, 252, 275, 286, 330, 335, 339, 344, 349, 358, 361, 372, 372, 375, 384, 512]}, "(0, 0, ζ)": {"ζ = 0": [-103, -74, 0, 0, 0, 53, 53, 60, 60, 69, 80, 98, 102, 102, 106, 106, 126, 128, 131, 150, 153, 153, 170, 170, 186, 213, 245, 245, 247, 251, 257, 265, 265, 332, 332, 335, 346, 350, 358, 363, 363, 374, 374, 384, 517], "ζ = 1/2*": [-68, -68, -67, 44, 44, 45, 78, 78, 79, 91, 96, 100, 100, 102, 108, 108, 112, 134, 144, 159, 170, 170, 181, 187, 187, 226, 234, 251, 251, 257, 280, 280, 280, 320, 320, 335, 336, 341, 348, 348, 368, 372, 377, 377, 507], "ζ = 1": [-121, -59, 27, 27, 36, 36, 57, 64, 71, 76, 86, 86, 88, 88, 105, 105, 110, 141, 141, 153, 155, 167, 170, 178, 178, 205, 236, 252, 252, 254, 272, 286, 286, 333, 333, 334, 347, 347, 353, 356, 366, 381, 381, 384, 507]}}, "density_of_states": {"bin_width_cm-1": 40, "percent_of_modes": [3, 11, 16, 10, 9, 6, 9, 3, 15, 9, 0, 0, 2], "percent_imaginary": 6.1}, "mean_frequency_cm-1": null, "zero_point_energy_meV_per_atom": null, "vibrational_entropy_J_per_K_mol_atoms": null, "isochoric_heat_capacity_J_per_K_mol_atoms": null}, "ground_state": {"method": "r²SCAN", "program": "our DFT code", "energy_above_hull_meV_per_atom": 42, "magnetic_order": "ferromagnetic", "kind_of_order_is_decided_in_this_method": false}, "notes_on_the_results": {"notes": ["The imaginary modes weren't calculated again with more k-points, although too few can make one where the bands are steep.", "There are imaginary modes at 4 of the 4 wavevectors that were calculated. The lowest calculated mode is 129i cm⁻¹ at q = (1/2, 0, 1/2). It has 97% of its kinetic energy on F, and moves the atoms mostly perpendicular to c. F moves furthest. So in r²SCAN the crystal would distort at 0 K, but that functional can invent such a mode in a magnetic metal. In our test it gave a stable ferromagnet (hcp Co) a mode of about 250i cm⁻¹ in two codes, where PBEsol has a real one at 266 cm⁻¹.", "The sums over the modes don't count as values, since they need every mode to be real. With every imaginary mode, which is 6.1% of all, taken as a real one of the same size, the sums over the zone give a mean frequency of 202 cm⁻¹, a zero-point energy of 37.6 meV per atom, and at 298 K an entropy of 32.5 and a heat capacity of 22.6 J/(K·mol of atoms). The lowest gap in the spectrum runs from 286 to 318 cm⁻¹.", "It's calculated as a metal, without LO–TO splitting, so if the real crystal has a gap, the top of each band of modes may be too low.", "The forces are those of its calculated ferromagnetic order at 0 K.", "The remaining notes are on the crystal's structure and ground state.", "The magnetic order is undecided, since the lowest states are too close to rank with confidence.", "The ground state's Fermi level lies about 0.2 eV below a gap of about 2.7 eV, with 2 holes between them for every 15 atoms."]}, "run_times": {"this_property": ["Our DFT code, r²SCAN single point, 60 runs (spin-polarised): from 16 s (15 atoms, 256 k-points) to 1.8 min (30 atoms, 128 k-points) on 16 vCPUs (AMD EPYC), summing to 77 min.", "phonopy, phonon spectrum and thermal properties from given force constants (15 atoms): 3 s on 4 vCPUs (Intel Xeon).", "phonopy, phonon density of states from given force constants (15 atoms): 3 s on 4 vCPUs (Intel Xeon).", "phonopy, phonon dispersion from given force constants (15 atoms): 1 s on 4 vCPUs (Intel Xeon).", "Together these used 21 vCPU-hours."]}}